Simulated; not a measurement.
{"conductor": "Al3Sc (L12)", "fault": "antiphase boundary on (1 1 1), with the vector 1/2[1 -1 0]", "series": ["Planar faults in Al3Sc (L12)"], "method_of_the_energies": "Plane-wave PAW DFT in our DFT code, at 0 K, without vibrations or spin–orbit coupling. The periodic cell has 72 atoms, and two faults about 21 Å apart, which an inversion makes alike. r²SCAN relaxed its atoms (to 0.015 eV/Å, on a coarser mesh, and without the program's test for saddles) and its third vector. The energies are single points on a mesh of 404 k-points in the whole zone, in 2 layers along the normal, with a Gaussian smearing of 0.15 eV extrapolated to none, and with the search for lower electronic states on. Those in PBEsol and RPBE are on r²SCAN's structures, scaled evenly to each method's own bulk volume. The plane waves fade out smoothly around 450 eV in r²SCAN, 450 eV in PBEsol and 450 eV in RPBE. The fault's energy is the excess over the perfect crystal, on the same k-points in the plane, so that much of their error cancels.", "method_of_the_resistance": "Landauer transmission at zero bias between two semi-infinite perfect crystals, from plane-wave PAW DFT in our DFT code, in r²SCAN, PBEsol and LAK (the meta-GGA of Lebeda, Aschebrock and Kümmel), all on one structure. The junction's potential comes from a slab of 88 atoms, with about 15 Å or more of each crystal, k-points that span 38 Å or more, a Gaussian smearing of 0.1 eV and no search for lower electronic states. The program then solved that slab again with Fermi–Dirac occupations at 300 K, on k-points that it chose for an error of 2% in the resistance (400 inequivalent ones in r²SCAN, where the table of runs counts the first run's). Each crystal's potential comes from a bulk run of its own. The plane waves fade out smoothly around 330 eV in r²SCAN, 300 eV in PBEsol and 570 eV in LAK. The conductance per area, G, is averaged over the electrons' energies at 300 K, with the atoms at rest, and is summed over 849 inequivalent k-points in r²SCAN, which the program refined. With G₁ and G₂ the perfect crystals' ballistic conductances, the specific resistance is 1/G − (1/G₁ + 1/G₂)/2, a formula that takes the arriving electrons' directions to be randomised. 1 fΩ m² is 10⁻¹⁵ Ω m². The junction is one fault of the periodic cell, cut midway to the next on each side, and not relaxed again.", "structure_found_by": "The crystal above a plane was moved by the vector. r²SCAN relaxed that from a shaken start, in its smallest repeat. So it's the sharp fault, with no search for a wider or rebuilt one.", "tests": "For four faults in Cu, Ru and NiAl, a cell about 1.5 times as long, on finer meshes, changed the energy by under 1% and the resistance by under 3%. On 15 ordered grain boundaries in 11 conductors, 25 Å of each crystal in the slab changed the resistance by at most 0.5%. As a second code, SIESTA with TBtrans repeated 21 of our smaller general boundaries and faults in PBEsol, on the same structures and by the same formula. Of those, 9 had guests, and all were drawn at random. Our DFT code's whole resistance differed from SIESTA's by a median 0.9%, and by at most 19%.", "lab_check": "We found no usable measurement of the resistance of a boundary or fault in such a compound. On elemental metals' clean boundaries this method missed its lab check, as in earlier studies, since real polycrystals resisted up to several times as much. These energies haven't been compared with measurements.", "geometry": {"r²SCAN_lattice_constants_A": [4.087, 4.087, 4.087], "further_slide_as_it_relaxed_A": 0.1}, "energy_J_m2": {"r²SCAN": 0.602, "PBEsol": 0.559, "RPBE": 0.486}, "resistance": {"r²SCAN": {"specific_resistance_fOhm_m2": 1.16, "conductance_per_fOhm_m2": 0.3335, "perfect_crystal's_ballistic_conductance_per_fOhm_m2": 0.545, "percent_of_channels_reflected": 38.8, "program's_estimate_of_the_k_sum's_error_in_the_conductance_percent": 1.1}, "PBEsol": {"specific_resistance_fOhm_m2": 1.17, "conductance_per_fOhm_m2": 0.3338, "perfect_crystal's_ballistic_conductance_per_fOhm_m2": 0.547, "percent_of_channels_reflected": 38.9, "program's_estimate_of_the_k_sum's_error_in_the_conductance_percent": 1.1}, "LAK": {"specific_resistance_fOhm_m2": 1.15, "conductance_per_fOhm_m2": 0.3351, "perfect_crystal's_ballistic_conductance_per_fOhm_m2": 0.545, "percent_of_channels_reflected": 38.5, "program's_estimate_of_the_k_sum's_error_in_the_conductance_percent": 1.2}}, "its_range_across_methods_as_percent_of_their_mean": 1.6, "resistivity_that_one_such_fault_across_a_line_every_10_nm_would_add_uOhm_cm": {"r²SCAN": 11.6, "PBEsol": 11.7, "LAK": 11.5}, "copper_by_the_same_methods": {"of": "the mean of six asymmetric high-angle grain boundaries", "specific_resistance_fOhm_m2": {"r²SCAN": 0.185, "PBEsol": 0.184, "LAK": 0.19}, "this_one's_over_that": {"r²SCAN": 6.3, "PBEsol": 6.4, "LAK": 6.1}}, "the_fault": {"about": "In r²SCAN, against the perfect crystal with as many atoms. An atom is disturbed if its dozen or so nearest neighbours lie, as a root mean square, over 0.29 Å from their places on either side, where one of the wrong element counts as missing.", "repeat's_area_A2": 28.9, "excess_volume_A3_per_A2": 0.2, "disturbed_atoms_per_nm2": 27.7, "thickness_of_their_layer_A": 2.7, "change_in_pairs_within_3.49_A_per_nm2": {"Al–Al": 3.5, "Al–Sc": -6.9, "Sc–Sc": 3.5}, "shortest_distances_A": {"Al–Al": {"here": 2.79, "in_the_bulk": 2.89}, "Al–Sc": {"here": 2.81, "in_the_bulk": 2.89}, "Sc–Sc": {"here": 3.12, "in_the_bulk": 4.09}}, "roomiest_hole's_distance_to_its_atoms_A": {"here": 2.07, "in_the_bulk": 2.04}}, "structure": {"repeat_in_the_plane_A": [[5.7793, 0.0, 0.0], [2.8897, 5.0051, 0.0]], "lower_crystal": {"fills_the_heights_below_A": -1.18, "vectors_A": [[-2.8896, 5.0051, 0.0], [-2.8897, -5.0051, 0.0], [0.0, -3.3367, 2.3594]], "atoms_A": [["Sc", 0.0, 3.337, -2.359], ["Al", 1.445, 2.503, 0.0], ["Al", 0.0, 5.005, 0.0], ["Al", -1.445, 2.503, 0.0]]}, "atoms_between_A": [["Al", 1.445, 2.503, 0.0], ["Al", 2.89, 0.0, 0.0], ["Al", 4.334, 2.503, 0.0], ["Sc", 0.0, 0.0, 0.0], ["Sc", 2.889, 1.669, 2.348], ["Al", 7.227, 4.173, 2.366], ["Al", 4.332, 4.173, 2.368], ["Al", 5.779, 1.666, 2.368], ["Al", 4.333, 0.836, 4.722], ["Al", 2.89, 3.336, 4.721], ["Al", 1.452, 0.84, 4.725], ["Sc", 5.778, 3.337, 4.739], ["Al", 4.346, 2.51, 7.091], ["Al", 7.217, 2.505, 7.095], ["Al", 2.888, -0.005, 7.095], ["Sc", -0.001, 0.0, 7.096], ["Sc", 2.911, 1.681, 9.366], ["Al", 7.239, 4.18, 9.511], ["Al", 4.355, 4.191, 9.564], ["Al", 5.806, 1.677, 9.563], ["Al", 2.994, 3.391, 11.867], ["Al", 4.432, 0.9, 11.868], ["Al", 5.89, 3.402, 11.92], ["Sc", 1.549, 0.896, 12.065], ["Sc", 4.46, 2.578, 14.336], ["Al", 3.021, 0.073, 14.336], ["Al", 1.571, 2.583, 14.336], ["Al", 0.113, 0.068, 14.341], ["Sc", 7.349, 4.246, 16.692], ["Al", 3.006, 1.739, 16.706], ["Al", 5.905, 1.742, 16.709], ["Al", 4.458, 4.247, 16.71], ["Al", 3.016, 3.411, 19.064], ["Al", 4.459, 0.912, 19.063], ["Al", 5.9, 3.41, 19.065], ["Sc", 1.569, 0.909, 19.084], ["Al", 3.014, 0.076, 21.431], ["Al", 1.569, 2.578, 21.431], ["Al", 0.124, 0.076, 21.431], ["Sc", 4.459, 2.578, 21.431]], "upper_crystal": {"fills_the_heights_above_A": 22.611, "vectors_A": [[-2.8896, 5.0051, 0.0], [-2.8897, -5.0051, 0.0], [0.0, -3.3367, 2.3594]], "atoms_A": [["Sc", 1.569, 0.91, 19.072], ["Al", 3.014, 0.076, 21.431], ["Al", 1.569, 2.578, 21.431], ["Al", 0.124, 0.076, 21.431]]}}, "run_times": ["r²SCAN relaxation of the bulk, in our DFT code (4 atoms): 6 s on 16 vCPUs (AMD EPYC).", "r²SCAN relaxation of the faulted cell, in our DFT code (72 atoms): 11 s on one H200.", "r²SCAN single points of the grains' perfect crystals, in our DFT code, 2 runs (4 atoms): 12 to 13 s each on one H200.", "r²SCAN single point of the bicrystal, in our DFT code (72 atoms): 36 s on one H200.", "PBEsol relaxation of the bulk, in our DFT code (4 atoms): 6 s on 16 vCPUs (AMD EPYC).", "PBEsol single point of the bicrystal, in our DFT code (72 atoms): 23 s on one H200.", "PBEsol single points of the grains' perfect crystals, in our DFT code (4 atoms): 12 s on one H200.", "RPBE relaxation of the bulk, in our DFT code (4 atoms): 6 s on 16 vCPUs (AMD EPYC).", "RPBE single point of the bicrystal, in our DFT code (72 atoms): 23 s on one H200.", "RPBE single points of the grains' perfect crystals, in our DFT code (4 atoms): 18 s on one H200.", "r²SCAN transmission in our DFT code (88 atoms): 79 s on one H200.", "PBEsol transmission in our DFT code (88 atoms): 77 s on one H200.", "LAK transmission in our DFT code (88 atoms): 146 s on one H200."]}